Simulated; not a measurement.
{"formula": "MoCrAs3", "space_group": "C2/m", "property": "relaxed structure and formation energy", "method": {"name": "r²SCAN", "program": "dft", "known_error": "On magnetic metals in our tests, it missed measured formation enthalpies by 0.08 eV per atom and volumes by 2% on average. Its competing phases and elements may have used any of our builds. Put on one zero, their energies agreed within 0.13 meV per atom in nine of ten, but about one magnetic run in fifty ended in another state."}, "notes": ["A learned potential took the relaxation's first steps, and DFT finished it. No distortion of lower symmetry was looked for, except any that an order of spins or orbitals brings, so the crystal may be unstable against one.", "The hull is built from a list of measured and predicted phases of these elements, in the same method. Most of those were relaxed by a learned potential and then loosely by DFT, which in a few left the potential's cell as it was.", "In our tests the cohesive energies of 22 transition metals missed by 0.4 eV per atom on average, and a compound carries its elements' errors in proportion.", "The states at the Fermi level are averaged over about 0.1 eV.", "A label such as As1 counts that element's sites, in the structure's order.", "Our list of phases has no other structure of this formula, so none was compared.", "r²SCAN puts the magnetic metals Cr, Fe and Co too low in energy beside many of their compounds, so one that has been made can seem unstable, most of all where that element is among its competing phases. In our tests, the formation energies of CoSb, Co₂P, Zr₂Co, HfCo₂, FeGe, FeSi and Cr₃Si lay about 0.1 to 0.2 eV per atom above measured ones, but those of Pt's alloys with Cr or Fe (CrPt₃, FePt, FePt₃ and Fe₃Pt) lay about as far below.", "r²SCAN can give a metal moments that are too large, or that the real one lacks, and can choose the wrong order."], "caution": "Some of these results are doubtful; see the notes after them.", "values": {"formation_energy_eV_per_atom": -0.234, "energy_above_hull_meV_per_atom": 88, "cohesive_energy_eV_per_atom": 3.78, "band_gap_eV": 0.0, "states_at_fermi_level_per_eV_per_atom": 0.45, "unenhanced_sommerfeld_coefficient_mJ_per_K2_per_mol_of_atoms": 1.06, "density_g_per_cm3": 7.25, "volume_Å3_per_atom": 17.07, "magnetic_order": "antiferromagnetic", "kind_of_order_is_decided_in_this_method": true, "net_moment_μB_per_formula_unit": 0.0, "dimensions_of_bonding": 3, "is_polar": false, "nearest_neighbours_Å": {"As–As": 2.44, "Cr–As": 2.48, "Mo–As": 2.52}, "neighbours": {"Mo": "6 As at 2.52 to 2.63 Å, 4 Mo (2 at 2.93 and 2 at 3.27 Å) and 1 Cr at 3.21 Å [MoAs₆ octahedron, angles 78 to 111°]", "Cr": "6 As (5 at 2.48 and 1 at 2.50 Å), 4 Cr (2 at 3.19 and 2 at 3.27 Å) and 1 Mo at 3.21 Å [CrAs₆ octahedron, angles 82 to 100°]", "As1": "3 Cr at 2.48 Å and 1 Mo at 2.60 Å", "As2": "1 Cr at 2.50 Å, 3 Mo (2 at 2.52 and 1 at 2.63 Å) and 1 As at 2.88 Å", "As3": "1 As at 2.44 Å, 2 Cr at 2.48 Å and 2 Mo at 2.59 Å"}, "lowest_mixture_of_other_formulas": [{"formula": "MoAs2", "space_group": "C2/m", "share_of_atoms": 0.6, "formation_energy_eV_per_atom": -0.267, "structure_is_from": "the Materials Project"}, {"formula": "CrAs", "space_group": "P6_3/mmc", "share_of_atoms": 0.4, "formation_energy_eV_per_atom": -0.404, "structure_is_from": "the Materials Project"}], "energy_above_that_mixture_meV_per_atom": 88}, "structure": {"cell": {"a": 13.286, "b": 3.269, "c": 9.752, "beta": 126.29}, "sites": [["Mo", "4i", 0.1463, 0, 0.3661], ["Cr", "4i", 0.2491, 0, 0.1396], ["As", "4i", 0.0968, 0, 0.8253], ["As", "4i", 0.3762, 0, 0.4572], ["As", "4i", 0.3944, 0, 0.8683]], "relaxed_in": "r²SCAN", "before_relaxation": {"source": "a calculated one, made by putting other elements into a structure from the Materials Project or the Crystallography Open Database and relaxing it with the learned potential PET-OMat", "space_group": "C2/m", "cell": {"a": 13.063, "b": 3.202, "c": 9.473, "beta": 124.19}, "sites": [["Mo", "4i", 0.148, 0, 0.3657], ["Cr", "4i", 0.2505, 0, 0.1266], ["As", "4i", 0.0917, 0, 0.8218], ["As", "4i", 0.3736, 0, 0.4427], ["As", "4i", 0.3903, 0, 0.8712]]}}, "notes_on_the_results": {"notes": ["Through its 6 As, Mo shares a face with 1 Cr, edges with 4 Mo, and corners with 7 Cr. Through its 6 As, Cr shares a face with 1 Mo, edges with 4 Cr, and corners with 7 Mo.", "The formation energy is relative to bcc Mo, antiferromagnetic bcc Cr and black As (not its usual form).", "In its magnetic order, a distortion shifts atoms by up to 0.03 Å, which is averaged out in the structure that is given."]}, "run_times": {"relaxation_and_ground_state": ["The learned potential PET-OMat, first guess at the structure, which DFT may not use (10 atoms): 7 s on 4 vCPUs (AMD EPYC).", "r²SCAN single point, 2 runs (10 atoms): 12 s (60 k-points, spin-polarised) and 15 s (288 k-points, light settings) on 4 vCPUs (AMD EPYC).", "r²SCAN single point, 21 runs (spin-polarised): from 10 s (10 atoms, 288 k-points, light settings) to 75 s (20 atoms, 324 k-points) on 16 vCPUs, summing to 7.8 min.", "r²SCAN relaxation, 6 runs (spin-polarised): from 29 s (10 atoms, 240 k-points, 9 steps) to 78 s (20 atoms, 120 k-points, 8 steps) on 16 vCPUs (AMD EPYC), summing to 5.2 min.", "r²SCAN single point with band energies (20 atoms, 324 k-points, bands at 354 k-points, spin-polarised): 92 s on 16 vCPUs (AMD EPYC).", "Together these used 3.9 vCPU-hours."]}}